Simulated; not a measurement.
{"formula": "Cu2Au4Zn", "space_group": "I4/mmm", "property": "optical response and colour of a metal", "method": {"name": "r²SCAN", "program": "dft", "known_error": "In our tests on 21 metals, its reflectance near 633 nm missed the measured one by 4 percentage points in the median, but by 19 to 28 in copper, TiN and AuAl₂, and in an earlier test by 38 in VN."}, "notes": ["The spectrum is that of independent particles, without local fields or spin–orbit coupling. The free electrons' damping isn't calculated, but taken as 0.1 eV. The transitions between bands are smeared by 0.1 eV, and their lifetimes, which would smooth peaks and dips, are left out.", "A reflectance is a flat surface's at normal incidence, and the colour is that of its mirror reflection in daylight. They and ε are means over polarisations. The film is free-standing and has that mean ε, and the sunlight is AM1.5G. The sphere is far smaller than the wavelength, and a value for a range is a mean over photon energy.", "r²SCAN puts the filled d bands of Cu and Au too high, so any transitions from them begin too low, in a true metal by some tenths of an eV.", "The lowest plasmon is taken as the first energy at which ε₁ rises through zero with an ε₂ under 2, or under 5 if that zero is sharp."], "structure": {"cell": {"a": 6.415, "c": 5.553}, "sites": [["Cu", "4c", 0, 0.5, 0], ["Au", "8f", 0.25, 0.25, 0.25], ["Zn", "2a", 0, 0, 0]], "relaxed_in": "r²SCAN", "starting_structure": "a calculated one from the Alexandria database"}, "values": {"unscreened_plasma_energy_of_free_electrons_eV": 6.77, "least_unscreened_plasma_energy_over_polarisations_eV": 6.0, "polarisation_of_plasmon_and_onset": "across c", "lowest_plasmon_eV": null, "interband_onset_eV": null, "reflectance_percent": {"450 nm": 59, "550 nm": 68, "633 nm": 77, "650 nm": 79}, "permittivity_at_633_nm": {"ε1": -14, "ε2": 9.2}, "interband_ε2": {"0.5 eV": 51, "0.75 eV": 51, "1 eV": 34, "1.25 eV": 18, "1.5 eV": 12, "2 eV": 8.5, "3 eV": 7.0, "5 eV": 4.6}, "plasmonic_quality_−ε1/ε2_at_633_nm": 1.5, "colour_CIELAB": {"L*": 87, "a*": 1, "b*": 9, "C*": 10}, "sunlight_absorbed_by_an_opaque_piece_percent": 22, "daylight_through_a_10_nm_film_percent": 37, "width_of_hyperbolic_range_eV": 0.0, "absorption_of_a_small_sphere_in_water_um2_per_um3": {"400 to 700 nm": 26, "700 to 1350 nm": 2.0}, "mean_interband_ε2_from_800_to_2500_nm": 32}, "ground_state": {"method": "r²SCAN", "program": "dft", "energy_above_hull_meV_per_atom": 38, "magnetic_order": "none"}, "notes_on_the_results": {"notes": ["The free electrons' plasma energy is 6.77 eV (7.1 across c and 6.0 along c). The plasmon is given for light polarised across c, where the crystal conducts best. That polarisation's ε₁ first rises through zero at 7.39 eV, but with an ε₂ of 2.9 that is too damped to count as a plasmon. With such a loss a zero counts only if its width is under a fifth of its energy, and this one's width is 6.19 eV. That polarisation has no plasmon up to 22 eV.", "For light polarised across c, the ε₂ of the transitions between bands is already over 1 at 0.3 eV, the lowest energy that is looked at, so no onset is given.", "At 633 nm, depending on the polarisation, it reflects 79% across c and 74% along c, a contrast of 5 points.", "The absorption of a small sphere of it in water has no strong, clear peak between 0.5 and 5 eV, but rises to 90 μm² per μm³ by 5 eV. The sphere's plasmon needs ε₁ near −3.5 and a small ε₂."]}, "run_times": {"this_property": ["r²SCAN single point with independent-particle optics (7 atoms, 8×8×8 k-mesh, 99 bands, k·p interpolation between the k-points): 75 s on 4 vCPUs (AMD EPYC)."]}}